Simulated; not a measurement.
{"formula": "Nb2NiAl3", "space_group": "P6_3/mmc", "property": "surface energy and work function", "of": {"face": "(1 0 -1 0)", "termination": "Nb2Al, with 2 Al at 0.74 Å beneath it as cut"}, "method": {"name": "r²SCAN on a slab", "program": "dft", "known_error": "In our r²SCAN tests, work functions were 0.2 eV too low on average and up to 0.7 (37 faces of 16 crystals), and five elements' mean surface energies within 21% of measurement; compounds' are untested."}, "notes": ["The slab has no spin, so any moment that Ni would take up at the face is left out.", "The surface stress is rough: in our test on one face of a metal, it went from 0.8 to 1.9 N/m with the mesh and the thickness.", "The cut breaks 30.0 Nb–Al (2.89 to 2.92 Å), 10.0 Al–Al (2.55 Å), 10.0 Nb–Nb (3.15 Å) and 10.0 Nb–Ni (3.01 Å) bonds per nm², for the two new faces together.", "The slab is bare and stoichiometric. A learned potential (PET-OMat) chose its cut and starting positions, from which r²SCAN relaxed it. A reconstruction may have been missed, and no other thickness was tried."], "structure": {"cell": {"a": 5.127, "c": 7.791}, "sites": [["Nb", "4f", "1/3", "2/3", 0.0699], ["Ni", "2a", 0, 0, 0], ["Al", "6h", 0.8324, 0.6648, 0.25]], "relaxed_in": "r²SCAN", "starting_structure": "a calculated one from the Open Quantum Materials Database", "slab": {"atoms": 36, "thickness_A": 13.3, "surface_cell": {"a": 5.13, "b": 7.79, "gamma": 90.0}}}, "values": {"surface_energy_J_per_m2": 2.27, "work_function_eV": 4.11, "tensile_surface_stress_averaged_over_directions_N_per_m": 1.2, "outer_atoms_move_out_from_slab_middle_A": {"Nb": -0.27, "Al": 0.09}}, "ground_state": {"method": "r²SCAN", "program": "dft", "energy_above_hull_meV_per_atom": 0, "magnetic_order": "none"}, "run_times": {"this_property": ["The learned potential PET-OMat, first guess at the structure, which DFT may not use (12 atoms): 8 s on 4 vCPUs (AMD EPYC).", "The learned potential PET-OMat, screening and relaxations of candidate slabs, 3 runs (at most 112 atoms): from 63 s (1 face) to 1.8 min (12 faces) on 16 vCPUs, summing to 4.0 min.", "r²SCAN relaxation in a fixed cell, 5 runs (cell with vacuum): from 10 s (24 atoms, 64 k-points, 5 steps) to 3.9 min (72 atoms, 16 k-points, 7 steps) on 16 vCPUs, summing to 7.3 min.", "r²SCAN single point, 6 runs: from 21 s (24 atoms, 121 k-points, cell with vacuum) to 2.9 min (72 atoms, 36 k-points, cell with vacuum) on 16 vCPUs (Intel Xeon), summing to 11 min.", "r²SCAN single point, 3 runs (12 atoms): from 23 s (1,089 k-points) to 2.3 min (1,122 k-points) on 4 vCPUs (Intel Xeon), summing to 3.8 min.", "Together these used 6.1 vCPU-hours.", "These runs were for 5 cuts of its faces together."]}}